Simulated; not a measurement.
{"formula": "NaLiHSiB3O8", "space_group": "P2_1/c", "property": "the elastic constants, and the bulk, shear and Young's moduli", "method": {"name": "small strains, starting from the crystal as relaxed in vdW-DF-cx", "program": "VASP 6.6.1", "run_in": "vdW-DF-cx", "as_run": ["VASP strained the relaxed crystal, in vdW-DF-cx."], "in_general": "The cell is strained slightly along each independent direction, its atoms are relaxed, and the elastic constants are read from the stresses, in the ground state's own method and magnetic order. The moduli are Hill's means for a dense polycrystal at 0 K. They say how a perfect crystal gives at first, and nothing of when it yields or breaks. Our DFT code, VASP or ABINIT gives the forces and stresses, and our own scripts fit the constants to them. Outside our DFT code they also relax the atoms, and they correct VASP's stress for its cutoff."}, "notes": ["VASP strained the relaxed crystal, in vdW-DF-cx."], "values": {"bulk_modulus_in_GPa": 55, "shear_modulus_in_GPa": 35, "Young's_modulus_in_GPa": 87}, "structure": {"cell": {"a": 6.762, "b": 13.92, "c": 7.698, "beta": 124.12}, "sites": [["Na", "4e", 0.0302, 0.0087, 0.2433], ["Li", "4e", 0.4553, 0.1971, 0.1305], ["H", "4e", 0.3054, 0.6139, 0.0467], ["Si", "4e", 0.0473, 0.7475, 0.709], ["B", "4e", 0.229, 0.1514, 0.6832], ["B", "4e", 0.3223, 0.6501, 0.5838], ["B", "4e", 0.4605, 0.0061, 0.7119], ["O", "4e", 0.0227, 0.153, 0.7056], ["O", "4e", 0.1268, 0.6579, 0.3603], ["O", "4e", 0.1839, 0.2228, 0.5216], ["O", "4e", 0.2439, 0.0519, 0.6161], ["O", "4e", 0.2804, 0.716, 0.7107], ["O", "4e", 0.3209, 0.5468, 0.6459], ["O", "4e", 0.4491, 0.1729, 0.8827], ["O", "4e", 0.4647, 0.5902, 0.1598]], "relaxed_in": "vdW-DF-cx", "starting_structure": "a measured one from the Crystallography Open Database"}, "notes_on_the_results": {"notes": ["Elastic constants in GPa (atoms relaxed under strains of about 1%, x along a and y in the plane of a and b): C₁₁ = 117, C₁₂ = 27.6, C₁₃ = 11.0, C₂₂ = 101, C₂₃ = 40.3, C₃₃ = 123, C₄₄ = 33.3, C₅₅ = 40.6, C₆₆ = 29.4, C₁₅ = 4.3, C₂₅ = 2.7, C₃₅ = 16.2, C₄₆ = 12.7.", "A polycrystal, by Hill's mean: bulk modulus 54.7 GPa, shear modulus 35.5 GPa, Young's modulus 87.4 GPa, Poisson's ratio 0.23."]}, "run_times": {"this_calculation": ["The learned potential PET-OMat, finite-difference Hessian to precondition DFT's relaxation, 9 runs (60 atoms): 22 to 46 s each on 4 vCPUs, summing to 5.3 min.", "VASP, vdW-DF-cx relaxation in a fixed cell for the elastic constants, 9 runs (60 atoms, 40 k-points): from 16 min (2 steps) to 79 min (7 steps) on 32 vCPUs (AMD EPYC), summing to 4.6 h.", "Together these used 149 vCPU-hours."]}}